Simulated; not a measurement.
{"title": "A matched pair for the selective deposition of Mo: Mo(cht)(CO)₃, with AcOH as the inhibitor, on Mo(110) and on SiO₂", "precursor": "Mo(cht)(CO)₃ [tricarbonyl(cycloheptatriene)molybdenum]", "inhibitor": "AcOH [acetic acid]", "co-reactant": "H₂ [hydrogen]", "series": ["Selective deposition: each precursor, after AcOH [acetic acid], on two surfaces. The first is bare Mo(110), and the second is amorphous SiO₂ with 4.1 OH per nm²", "Selective deposition: Mo(cht)(CO)₃ [tricarbonyl(cycloheptatriene)molybdenum], after each inhibitor, on two surfaces. The first is bare Mo(110), and the second is amorphous SiO₂ with 4.1 OH per nm²"], "method": "Plane-wave PAW DFT, on periodic slabs. Learned potentials quenched any glass and proposed the poses and paths, and r²SCAN+rVV10 refined the lowest, so it gives the structures, bond lengths and charges. The other functionals' energies are single points on those structures, with hybrids only where the slab has a gap. A lower pose or path may exist, and only a few sorts of first reaction were searched. On a layer those were up to three sorts at what is left of the surface, and one attack on the inhibitor.", "known_errors": "Such calculations failed our test of whether they predict a measured selectivity. A kinetic rule, which we fixed beforehand, turned their energies into a call of growth on one surface, on the other, or with no selectivity. It was right for 22 of 50 published cases (44%), where always saying “no selectivity” is right for 25. Of the 25 selective cases it got 6 and had 3 backwards, and it called 9 of the other 25 selective. Where all the functionals agreed it was right for 19 of 38. On 24 further cases it got 11, as does that same guess. This tests the slabs, the energies and that rule together, and says nothing of any one energy's accuracy. The simpler comparisons of rates that are given here weren't tested themselves, and neither they nor the methods' agreement should be read as a forecast of whether or where a film grows. Each surface is one small, ideal patch, which is taken to stay as it is. A rate is that of the most reactive site that was found, however scarce, so a face with few such sites can seem as reactive as one with many. Steps, grain boundaries, dirt, later reactions, the precursor's decomposition in the gas and the growth of nuclei are left out, so a ratio of first steps' rates isn't a film's selectivity. This method's transition states missed our check against measurements: r²SCAN+rVV10 put 18 of 19, mostly of small molecules on silicon and metals, lower against the gas than experiments do, and was off by 0.38 eV on average (76% of their mean size, or 3.7 decades in a rate at 250 °C), and rev-vdW-DF2 by 0.30 eV (59%). A second check judged r²SCAN+rVV10's mean errors by pass marks that we fixed beforehand. Its measurements are mostly of small molecules, and its desorptions mostly of weakly bound ones, near 200 K. The 55 free-energy barriers to desorption from metals were 22% off, mostly too high, which passes, but is no better than guessing one value for all (rev-vdW-DF2 was 30% off, mostly too low, and misses). Without Au and Ag r²SCAN+rVV10's error is 32%, which would miss. The 31 on bare oxides and graphite were 18% off, which passes (rev-vdW-DF2 was 29% off, and misses). The 20 prefactors of desorption were 1.5 decades off, mostly too high, which only just passes, but is no better than guessing one value for all. The 16 free-energy barriers to a first reaction on metals were 26% off, mostly too low, which misses (rev-vdW-DF2 was 26% off, mostly too low, and misses). The 14 free-energy barriers to a layer's decomposition on metals were 51% off, mostly too high, which misses, and is no better than guessing one value for all (rev-vdW-DF2 was 50% off, and misses). The worst was four times too high, in a perfect layer that left its fragments no free site, and 3 more layers gave no value. The 10 chances that a precursor reacts at a collision were 4.2 decades off, too high in 8, which misses, and is no better than guessing one value for all (rev-vdW-DF2 was 4.0 decades off, too high in 8, and misses). About half of those references are our estimates from the dose that saturates a face, whereas the calculation is for its best site. The 12 chances that H₂ or CH₄ reacts at a collision with a metal were 1.6 decades off, too high in 12, which passes (rev-vdW-DF2 was 1.0 decades off, too high in 10, and passes). The 43 full layers' densities were 27% off, which misses. On metals the outcome was right for 42 of 43 molecules that react on heating, and 18 of 27 that leave whole, which misses. Another 5 of its slowest cases hadn't ended. No rate was checked for a precursor of Mo, Ru or Hf, on a native oxide, or for any precursor on a layer. The SiO₂ slab isn't in its lowest form. The values here count from the slab as it was prepared, unless they say otherwise.", "definitions": "Energies are electronic ones, in eV, with no zero-point term. A binding energy, a top and a reaction energy count from the surface and the molecule apart, and are negative where they lie lower. A reaction's top is its highest saddle, or what stands in for one, and its products may lie higher still. Its barrier is that top above the whole molecule's bound state, as it's given. No barrier was searched between that state and the gas or a path's start, so the desorption barrier is taken as the binding's size. A reaction's values are those of the site where its path was followed, and its product may lie lower at another. A table of the fastest reaction's rates takes each method's own fastest at each temperature. But on a layer each reaction's way in from the gas was followed too, and gives the top where it's the harder step. A layer's loss counts from the intact layer, with any co-reactant apart. It's that of one of the better-held molecules, so a weaker one may go sooner, and the last ones later. A method that has no value for it is given r²SCAN+rVV10's in the fates. Those and the uptakes are a freshly dosed layer's, before any co-reactant. A star marks what is bound to the surface, and ·H a molecule or ligand that has taken up a hydrogen.", "rates": {"about": "Rates are by transition-state theory, from each named method's energies on r²SCAN+rVV10's structures, with a value for each temperature. The spread is the range of the methods' logarithms. rev-vdW-DF2 and optB88-vdW are close kin, so their agreement shows little. Gases are ideal, with their translation, rigid rotation, symmetry number and spin. Calculated vibrations are r²SCAN+rVV10's harmonic ones, of the whole molecule and of the surface's light atoms that it engages. A small imaginary one counts as real, and any under 50 cm⁻¹ is raised to that. Estimated vibrations come from a rule of ours, which turns a gas's rigid motions into soft vibrations and is fitted to calculated ones, so their prefactors are only typical ones. On 919 calculated states, most of them outside that fit, it misses the free energy's thermal part by 12% on average (about 13-fold in a rate at 280 °C), and by far more with bulky ligands, so it's shifted to match a like calculated state where there is one. For a bulky precursor that is bonded or reacting on an insulator's layer, that shift instead comes from fits of ours to how tightly its structure is held, made on about 4,000 calculated states. With each face left out in turn, they miss those states' thermal part by 5% on average (about threefold in a rate at 250 °C). They're less sure in the most crowded states, and at a top that is no saddle. On a conductor's layer the same fits are used, and are less sure, since they were made on insulators. They're corrected there by half of their mean miss on the clean face, for that precursor or else for others. Every site is taken to cover 0.2 nm², to match the calculated one, to ignore its neighbours and to trap each molecule that strikes it while it's empty. Desorption follows from that by detailed balance. “At once” marks a constant over kT/h, about 10¹³ s⁻¹, where this theory fails and no spread is given. A reaction's rate is how fast an unreacted site is converted for good, if that were its only reaction. A product can fall back until its by-product leaves, or until a further step uses it up, which is assumed to take a second. Only the time that a site spends unreacted is counted, so a rate can exceed that step's. A layer's group that leaves as a molecule counts as lost only once it's in the gas. An H atom that splits off an arriving molecule on a metal is assumed not to return. The rate includes the wait for a molecule, so it can't exceed the collisions, and methods that all reach that limit may still differ on the barrier. Tunnelling, other conformers and a weakly bound molecule's free gliding are left out, so the spread isn't the whole error. These are single steps on an ideal face, and not rates of growth.", "celsius": [150, 250, 350], "pressures_Pa": {"precursor": 10, "inhibitor": 100, "co-reactant": 100}}, "surfaces": {"Mo(110)": {"is": "bare Mo(110)", "work_function_eV": {"r²SCAN+rVV10": 4.74}}, "SiO₂": {"is": "amorphous SiO₂ with 4.1 OH per nm²", "note": "This is one patch of 1.5 nm² of one glass, whose sites differ from each other and from other patches'. It has strained small rings, and hollows about 5 Å deep.", "slab's_band_edges_from_the_vacuum_eV": {"r²SCAN+rVV10": {"highest_filled": -8.15, "lowest_empty": -1.93}, "HSE06-D3(BJ)": {"highest_filled": -9.09, "lowest_empty": -1.75}}}}, "precursor_on_the_clean_surfaces": {"Mo(110)": {"cell": "1.12 nm², 64 atoms before the gas, 3×3 k-points and 540 eV", "doubts": ["Some of these results are doubtful; see the notes after them."], "whole_molecule": {"held_by": "4 bonds between its Mo and the face's Mo, 10 bonds between its C and the face's Mo and 4 bonds between its O and the face's Mo", "shortest_distances_Å": {"its Mo to the face's Mo": 2.72, "its C to the face's Mo": 2.2, "its O to the face's Mo": 2.12}, "its_most_stretched_bond": "Mo–C, by 48%", "bader_charge_of_the_bound_molecule_e": -2.9, "binding_energy_eV": {"r²SCAN+rVV10": -5.95, "rev-vdW-DF2": -5.33, "optB88-vdW": -4.95, "spread": "1.00 eV (17%)"}, "vibrations": "calculated", "desorption": {"log10_prefactor_per_second_at_250_C": 20.7, "log10_rate_constant_per_second": {"r²SCAN+rVV10": [-52.1, -38.1, -28.7], "rev-vdW-DF2": [-44.7, -32.1, -23.7], "optB88-vdW": [-40.2, -28.5, -20.6], "spread": [11.9, 9.6, 8.1]}}}, "fastest_reaction_by_r²SCAN+rVV10_at_250_C": {"equation": "Mo(cht)(CO)₃ → Mo(cht)(CO)₂* + CO*", "doubts": ["Some of these results are doubtful; see the notes after them."], "sort": "scission of its Mo–CO bond", "lengths_at_its_top_Å": {"Mo–C, parting": 2.58}, "bader_charge_of_the_gas's_atoms_at_its_end_e": -3.26, "reaction_energy_eV": {"r²SCAN+rVV10": -6.26, "rev-vdW-DF2": -5.57, "optB88-vdW": -5.29, "spread": "0.97 eV (15%)"}, "vibrations": "calculated", "log10_prefactor_per_second_at_250_C": 12.4, "notes_on_the_results": {"doubts": ["By r²SCAN+rVV10 at 250 °C its product mostly falls back, so its rate rests on the assumed further step, and would be higher if that is quicker, as when its parts move apart on the metal or one of them desorbs.", "One of its bonds parts where no saddle was located, so its saddle is that of another stage.", "Its reaction energy is that of a lower form of the product, to which no way was calculated."]}}, "notes_on_the_results": {"doubts": ["The bound molecule has a bond far longer than in the gas (Mo–C, by 48%), so it's only loosely called whole. Its binding, and the barriers that count from it, are those of a molecule that has already opened or partly come apart."]}}, "SiO₂": {"cell": "1.45 nm², 101 atoms before the gas, 1×1 k-points and 540 eV", "doubts": ["The loss of its triene wasn't among the sorts that were searched, and might be faster than any that is given."], "whole_molecule": {"held_by": "2 hydrogen bonds between its O and the face's H", "shortest_distances_Å": {"its O to the face's H": 1.8}, "its_most_stretched_bond": "Mo–C, by 3%", "bader_charge_of_the_bound_molecule_e": 0.03, "binding_energy_eV": {"r²SCAN+rVV10": -1.15, "rev-vdW-DF2": -1.04, "optB88-vdW": -1.39, "HSE06-D3(BJ)": -1.27, "ωB97M-V": -1.16, "spread": "0.35 eV (30%)"}, "vibrations": "calculated", "desorption": {"log10_prefactor_per_second_at_250_C": 19.2, "log10_rate_constant_per_second": {"r²SCAN+rVV10": [6.8, 9.2, 10.8], "rev-vdW-DF2": [8.1, 10.3, 11.7], "optB88-vdW": [4.0, 6.9, 8.8], "HSE06-D3(BJ)": [5.3, 8.0, 9.8], "ωB97M-V": [6.7, 9.1, 10.7], "spread": [4.1, 3.4, 2.9]}}}, "fastest_reaction_by_r²SCAN+rVV10_at_250_C": {"equation": "O–H* + Mo(cht)(CO)₃ → O–Mo(CO)₃(cht·H)*", "doubts": ["Some of these results are doubtful; see the notes after them."], "sort": "addition of the face's O–H to its cht ligand and its Mo", "lengths_at_its_top_Å": {"O–H, parting": 1.39, "H–C, forming": 1.4, "Mo–O, forming": 3.32}, "bader_charge_of_the_gas's_atoms_at_its_end_e": 0.75, "reaction_energy_eV": {"r²SCAN+rVV10": -1.12, "rev-vdW-DF2": -1.01, "optB88-vdW": -1.33, "HSE06-D3(BJ)": -1.15, "ωB97M-V": -1.28, "spread": "0.32 eV (29%)"}, "vibrations": "calculated", "log10_prefactor_per_second_at_250_C": 13.8, "notes_on_the_results": {"doubts": ["By r²SCAN+rVV10 at 250 °C its product mostly falls back, so its rate rests on the assumed further step, and would be higher if that is quicker.", "A path with a saddle 0.14 eV lower was passed over, for its poorer product or its other stages."]}}, "other_reactions": [{"equation": "Mo(cht)(CO)₃ → Mo(cht)(CO)₂* + CO", "r²SCAN+rVV10": {"reaction_energy_with_the_by_product_in_the_gas_eV": 0.73}}]}}, "inhibitor_on_the_clean_surfaces": {"Mo(110)": {"cell": "1.12 nm², 64 atoms before the gas, 3×3 k-points and 540 eV", "doubts": ["Some of these results are doubtful; see the notes after them."], "whole_molecule": {"held_by": "1 bond between its C and the face's Mo and 4 bonds between its O and the face's Mo", "shortest_distances_Å": {"its C to the face's Mo": 2.16, "its O to the face's Mo": 2.13}, "its_most_stretched_bond": "C–O, by 20%", "bader_charge_of_the_bound_molecule_e": -1.01, "binding_energy_eV": {"r²SCAN+rVV10": -1.94, "rev-vdW-DF2": -1.69, "optB88-vdW": -1.72, "spread": "0.25 eV (13%)"}, "vibrations": "calculated", "desorption": {"log10_prefactor_per_second_at_250_C": 18.7, "log10_rate_constant_per_second": {"r²SCAN+rVV10": [-4.0, 0.3, 3.3], "rev-vdW-DF2": [-1.0, 2.8, 5.3], "optB88-vdW": [-1.4, 2.5, 5.1], "spread": [3.0, 2.5, 2.0]}}}, "fastest_reaction_by_r²SCAN+rVV10_at_250_C": {"equation": "AcOH → C₂H₃O* + O* + H*, in which further bonds part too", "sort": "scission of its O–H bond", "lengths_at_its_top_Å": {"O–H, parting": 1.26}, "bader_charge_of_the_gas's_atoms_at_its_end_e": -2.68, "reaction_energy_eV": {"r²SCAN+rVV10": -4.46, "rev-vdW-DF2": -4.04, "optB88-vdW": -4.04, "spread": "0.42 eV (9%)"}, "vibrations": "calculated", "log10_prefactor_per_second_at_250_C": 13.1, "notes_on_the_results": {"doubts": ["Bonds other than its own changed too, and the energies include that."]}}, "other_reactions": [{"equation": "AcOH → C₂H₃O₂* + H*, by C–H scission", "doubts": ["Some of these results are doubtful; see the notes after them."], "r²SCAN+rVV10": {"reaction_energy_eV": -2.2}, "notes_on_the_results": {"doubts": ["Its reaction energy is that of a lower form of the product, to which no way was calculated."]}}], "notes_on_the_results": {"doubts": ["The bound molecule has a bond far longer than in the gas (C–O, by 20%), so it's only loosely called whole."]}}, "SiO₂": {"cell": "1.45 nm², 101 atoms before the gas, 1×1 k-points and 540 eV", "whole_molecule": {"held_by": "2 hydrogen bonds between its O and the face's H and 1 hydrogen bond between its H and the face's O", "shortest_distances_Å": {"its O to the face's H": 1.74, "its H to the face's O": 1.82}, "bader_charge_of_the_bound_molecule_e": 0.03, "binding_energy_eV": {"r²SCAN+rVV10": -1.1, "rev-vdW-DF2": -1.05, "optB88-vdW": -1.18, "HSE06-D3(BJ)": -1.12, "ωB97M-V": -1.06, "spread": "0.13 eV (12%)"}, "vibrations": "calculated", "desorption": {"log10_prefactor_per_second_at_250_C": 17.8, "log10_rate_constant_per_second": {"r²SCAN+rVV10": [5.9, 8.2, 9.7], "rev-vdW-DF2": [6.5, 8.7, 10.1], "optB88-vdW": [4.9, 7.4, 9.0], "HSE06-D3(BJ)": [5.7, 8.0, 9.6], "ωB97M-V": [6.4, 8.6, 10.0], "spread": [1.6, 1.3, 1.1]}}}, "fastest_reaction_by_r²SCAN+rVV10_at_250_C": {"equation": "OH* + AcOH → OAc* + H₂O", "sort": "condensation of its O–H with the face's O–H group", "lengths_at_its_top_Å": {"O–H, parting": 1.17, "Si–O, parting": 1.78, "H–O, forming": 1.22, "Si–O, forming": 1.84}, "reaction_energy_with_the_by_product_in_the_gas_eV": {"r²SCAN+rVV10": 0.02, "rev-vdW-DF2": 0.08, "optB88-vdW": -0.01, "HSE06-D3(BJ)": 0.03, "ωB97M-V": -0.02, "spread": "0.10 eV"}, "the_same_with_the_product_settled_to_a_lower_form_which_the_rates_do_not_use_eV": {"r²SCAN+rVV10": -0.14, "rev-vdW-DF2": -0.14, "optB88-vdW": -0.2, "HSE06-D3(BJ)": -0.17, "ωB97M-V": -0.16, "spread": "0.06 eV (43%)"}, "desorption_barrier_of_the_by_product_eV": {"r²SCAN+rVV10": 0.55, "rev-vdW-DF2": 0.53, "optB88-vdW": 0.59, "HSE06-D3(BJ)": 0.54, "ωB97M-V": 0.48, "spread": "0.11 eV (20%)"}, "vibrations": "calculated", "log10_prefactor_per_second_at_250_C": 12.2}, "other_reactions": [{"equation": "AcOH → OAc* + H*, by O–H scission, opening one of the face's Si–O bonds", "doubts": ["Its top is the highest structure on the lowest way through all that DFT's search calculated, and may be no true saddle.", "Some of these results are doubtful; see the notes after them."], "r²SCAN+rVV10": {"reaction_energy_eV": -0.92}, "notes_on_the_results": {"doubts": ["At 250 °C its product mostly falls back.", "Its top has no imaginary vibration among the atoms that were moved, so it's very flat, or needs more of the face to move."]}}]}}, "inhibitor_layers": {"Mo(110)": {"form": "a layer of C₂H₃O and O from AcOH, held by C–Mo and O–Mo bonds (AcOH → C₂H₃O* + O* + ½ H₂)", "doubts": ["Some of these results are doubtful; see the notes after them."], "molecules_in_the_cell": 6, "molecules_per_nm2": 3.9, "height_Å": 3.7, "bonds_to_the_face_of_its_largest_fragment": {"C–Mo": {"for_each_molecule": 2.8, "mean_Å": 2.27}, "O–Mo": {"for_each_molecule": 2.7, "mean_Å": 2.21}}, "share_of_the_face_hidden_from_above": 0.85, "widest_opening_from_above_Å": 1.7, "widest_opening_with_one_missing_Å": 2.7, "energy_of_adding_the_first_eV": {"r²SCAN+rVV10": -3.98, "rev-vdW-DF2": -3.7, "optB88-vdW": -3.73, "spread": "0.28 eV (7%)"}, "loss_by_heat": {"equation": "C₂H₃O* → CH₃* + CO*", "doubts": ["An acid's layer on a metal may also decompose by C–O or C–H scission, which wasn't searched, and so may go far sooner than this.", "Some of these results are doubtful; see the notes after them."], "vibrations": "calculated and estimated", "notes_on_the_results": {"doubts": ["By r²SCAN+rVV10 at 250 °C its product mostly falls back, so its rate of crossing is an upper limit on its decomposing by this path.", "In C₂H₃O* → CH₃* + CO* nothing was followed to the gas. Its products lie where the path ended, which may be far above their lowest places. So the molecule may decompose nearly as fast as it crosses that top."]}}, "loss_by_H₂": {"equation": "C₂H₃O* + H₂ → C₂H₄O + H*", "doubts": ["Some of these results are doubtful; see the notes after them."], "note": "In r²SCAN+rVV10 its top is crossed far faster than this, and the rate is set by the escape of what leaves.", "vibrations": "calculated", "notes_on_the_results": {"doubts": ["The layer is crowded, in that its weakest molecule gains 1.1 eV less than a lone one in r²SCAN+rVV10. Any one molecule's loss can relieve that, so a fast loss may only thin the layer."]}}, "notes_on_the_results": {"doubts": ["A lone molecule's first product reacted further as DFT relaxed it, and the layer is of what it became. In a crowded layer that might not happen."]}}, "SiO₂": {"form": "a layer of C₂H₃O₂ from AcOH, held by O–Si bonds, in place of some of the face's OH (AcOH + OH* → C₂H₃O₂* + H₂O)", "molecules_in_the_cell": 5, "molecules_per_nm2": 3.4, "height_Å": 2.2, "bonds_to_the_face": {"O–Si": {"for_each_molecule": 1.0, "mean_Å": 1.65}}, "hydrogen_bonds": {"the face's O–H to its O": {"for_each_molecule": 0.2, "mean_Å": 1.73}}, "share_of_the_face_hidden_from_above": 0.6, "widest_opening_from_above_Å": 4.5, "widest_opening_with_one_missing_Å": 7.0, "face's_protons_left_in_the_cell": {"O–H": 1}, "energy_of_adding_the_first_eV": {"r²SCAN+rVV10": -0.14, "rev-vdW-DF2": -0.14, "optB88-vdW": -0.2, "HSE06-D3(BJ)": -0.17, "ωB97M-V": -0.16, "spread": "0.06 eV (43%)"}, "loss_by_heat": {"equation": "C₂H₃O₂* + H* → AcOH", "doubts": ["Some of these results are doubtful; see the notes after them."], "reaction_energy_with_the_by_product_in_the_gas_eV": {"r²SCAN+rVV10": 1.58, "rev-vdW-DF2": 1.35, "optB88-vdW": 1.54, "HSE06-D3(BJ)": 1.57, "ωB97M-V": 1.6, "spread": "0.25 eV (16%)"}, "vibrations": "calculated", "notes_on_the_results": {"doubts": ["The step C₂H₃O₂* + H* → AcOH uses up a cell's 1 remaining acidic H, so by itself it can take at most 1 of its 5 molecules, and only thins the layer.", "The layer is crowded, in that its weakest molecule gains 0.3 eV less than a lone one in r²SCAN+rVV10. Any one molecule's loss can relieve that, so a fast loss may only thin the layer."]}}, "loss_by_H₂": {"equation": "C₂H₃O₂* + H₂ → AcOH + H*", "doubts": ["Some of these results are doubtful; see the notes after them."], "vibrations": "calculated", "notes_on_the_results": {"doubts": ["The layer is crowded, in that its weakest molecule gains 0.3 eV less than a lone one in r²SCAN+rVV10. Any one molecule's loss can relieve that, so a fast loss may only thin the layer."]}}}}, "precursor_on_a_full_layer": {"Mo(110)": {"note": "These take the layer as given, though r²SCAN+rVV10 doesn't show it to stay at 250 or 350 °C.", "whole_molecule": {"held_by": "no bond or hydrogen bond, going by distances", "shortest_distances_Å": {"its H to an inhibitor's O": 2.32}, "height_of_its_Mo_above_the_undisturbed_layer's_highest_heavy_atom_Å": 2.2, "bader_charge_of_the_bound_molecule_e": -0.03, "binding_energy_eV": {"r²SCAN+rVV10": -0.83, "rev-vdW-DF2": -0.67, "optB88-vdW": -0.93, "spread": "0.26 eV (31%)"}, "vibrations": "estimated", "desorption": {"log10_prefactor_per_second_at_250_C": 17.9, "log10_rate_constant_per_second": {"r²SCAN+rVV10": [9.4, 11.0, 12.1], "rev-vdW-DF2": [11.3, 12.6, "at once"], "optB88-vdW": [8.1, 10.0, 11.3], "spread": [3.2, 2.6, null]}}}}, "SiO₂": {"note": "These take the layer as given, though r²SCAN+rVV10 doesn't show it to stay at 150 or 250 or 350 °C.", "cell": "1.45 nm², with 126 atoms in the slab and its layer, 1×1 k-points and a cutoff of 540 eV", "doubts": ["Some of these results are doubtful; see the notes after them."], "whole_molecule": {"held_by": "no bond or hydrogen bond, going by distances", "shortest_distances_Å": {"its O to an inhibitor's H": 2.3}, "height_of_its_Mo_above_the_undisturbed_layer's_highest_heavy_atom_Å": 0.5, "bader_charge_of_the_bound_molecule_e": 0.0, "binding_energy_eV": {"r²SCAN+rVV10": -0.75, "rev-vdW-DF2": -0.64, "optB88-vdW": -0.95, "HSE06-D3(BJ)": -0.78, "ωB97M-V": -0.81, "spread": "0.31 eV (41%)"}, "vibrations": "estimated", "desorption": {"log10_prefactor_per_second_at_250_C": 17.9, "log10_rate_constant_per_second": {"r²SCAN+rVV10": [10.3, 11.8, 12.8], "rev-vdW-DF2": [11.7, 12.9, "at once"], "optB88-vdW": [7.9, 9.8, 11.1], "HSE06-D3(BJ)": [10.0, 11.5, 12.6], "ωB97M-V": [9.7, 11.3, 12.3], "spread": [3.8, 3.1, null]}}}, "fastest_reaction_by_r²SCAN+rVV10_at_250_C": {"equation": "[C₂H₃O₂]* + Mo(cht)(CO)₃ → [C₂H₃O₂]Mo(cht)(CO)₂* + CO, where the inhibitor's group is in square brackets", "doubts": ["Some of these results are doubtful; see the notes after them."], "sort": "an attack at a lone pair of the inhibitor's O", "lengths_at_its_top_Å": {"Mo–C, parting": 2.57, "Mo–O, forming": 2.32}, "reaction_energy_with_the_by_product_in_the_gas_eV": {"r²SCAN+rVV10": 0.74, "rev-vdW-DF2": 0.83, "optB88-vdW": 0.58, "HSE06-D3(BJ)": 0.7, "ωB97M-V": 0.45, "spread": "0.38 eV (51%)"}, "vibrations": "calculated and estimated", "log10_prefactor_per_second_at_250_C": 13.2, "notes_on_the_results": {"doubts": ["Its saddle wasn't followed down to the reactants and the products."]}}, "other_reactions": [{"equation": "O–H* + Mo(cht)(CO)₃ → O–Mo(CO)₃(cht·H)*", "doubts": ["Some of these results are doubtful; see the notes after them."], "r²SCAN+rVV10": {"reaction_energy_eV": 0.73}, "notes_on_the_results": {"doubts": ["At 250 °C its product mostly falls back.", "Other bonds changed too, or an inhibitor was pushed up, and the energies include that."]}}], "notes_on_the_results": {"doubts": ["D3's coefficients for Mo switch near these structures, by a step of about 0.10 eV for each such atom, so HSE06-D3(BJ)'s values are less sure."]}}}, "precursor_on_a_layer_with_one_molecule_missing": {"Mo(110)": {"note": "These take the layer as given, though r²SCAN+rVV10 doesn't show it to stay at 250 or 350 °C.", "doubts": ["Some of these results are doubtful; see the notes after them."], "not_searched": ["No further reaction was searched, since in the learned potential the precursor reacts freely with the face itself."], "whole_molecule": {"held_by": "bonding of its C to the face's Mo, bonding of its O to the face's Mo and bonding of its Mo to the face's Mo", "shortest_distances_Å": {"its O to the face's Mo": 2.1, "its C to the face's Mo": 2.07}, "height_of_its_Mo_above_the_undisturbed_layer's_highest_heavy_atom_Å": -0.1, "bader_charge_of_the_bound_molecule_e": -1.67, "binding_energy_eV": {"r²SCAN+rVV10": -1.82, "rev-vdW-DF2": -1.41, "optB88-vdW": -1.39, "spread": "0.43 eV (24%)"}, "vibrations": "estimated", "desorption": {"log10_prefactor_per_second_at_250_C": 20.8, "log10_rate_constant_per_second": {"r²SCAN+rVV10": [-0.7, 3.5, 6.2], "rev-vdW-DF2": [4.2, 7.4, 9.5], "optB88-vdW": [4.5, 7.7, 9.8], "spread": [5.2, 4.2, 3.6]}}}, "fastest_reaction_by_r²SCAN+rVV10_at_250_C": {"equation": "Mo(cht)(CO)₃ → Mo(cht)(CO)₂* + CO*", "doubts": ["Some of these results are doubtful; see the notes after them."], "sort": "scission of its Mo–CO bond", "lengths_at_its_top_Å": {"Mo–C, parting": 2.7}, "reaction_energy_eV": {"r²SCAN+rVV10": -1.92, "rev-vdW-DF2": -1.46, "optB88-vdW": -1.41, "spread": "0.51 eV (27%)"}, "vibrations": "estimated", "log10_prefactor_per_second_at_250_C": 12.3, "notes_on_the_results": {"doubts": ["By r²SCAN+rVV10 at 250 °C its product mostly falls back, so its rate rests on the assumed further step, and would be higher if that is quicker, as when its parts move apart on the metal or one of them desorbs.", "Its own way in had a hump, which isn't counted, since in the learned potential another pose gets to the face more easily. No path between the two was searched.", "The search took the layer to a lower form. Relaxed alone in r²SCAN+rVV10, it lies 0.08 eV lower for the reaction's top and 0.08 eV lower for the products on the surface, and those energies count from it. No barrier to the layer's change was calculated."]}}, "notes_on_the_results": {"doubts": ["The search took the layer to a lower form. Relaxed alone in r²SCAN+rVV10, it lies 0.08 eV lower for the bound precursor, and that energy counts from it. No barrier to the layer's change was calculated."]}}, "SiO₂": {"note": "These take the layer as given, though r²SCAN+rVV10 doesn't show it to stay at 150 or 250 or 350 °C.", "cell": "1.45 nm², with 121 atoms in the slab and its layer, 1×1 k-points and a cutoff of 540 eV", "whole_molecule": {"held_by": "no bond or hydrogen bond, going by distances", "shortest_distances_Å": {"its H to an inhibitor's O": 2.36}, "height_of_its_Mo_above_the_undisturbed_layer's_highest_heavy_atom_Å": 0.1, "bader_charge_of_the_bound_molecule_e": 0.0, "binding_energy_eV": {"r²SCAN+rVV10": -0.78, "rev-vdW-DF2": -0.69, "optB88-vdW": -1.0, "HSE06-D3(BJ)": -0.85, "ωB97M-V": -0.83, "spread": "0.31 eV (40%)"}, "vibrations": "estimated", "desorption": {"log10_prefactor_per_second_at_250_C": 17.9, "log10_rate_constant_per_second": {"r²SCAN+rVV10": [9.9, 11.5, 12.5], "rev-vdW-DF2": [11.0, 12.4, "at once"], "optB88-vdW": [7.3, 9.4, 10.7], "HSE06-D3(BJ)": [9.1, 10.8, 11.9], "ωB97M-V": [9.4, 11.0, 12.1], "spread": [3.7, 3.0, null]}}}, "fastest_reaction_by_r²SCAN+rVV10_at_250_C": {"equation": "[C₂H₃O₂]* + Mo(cht)(CO)₃ → [C₂H₃O₂]Mo(cht)(CO)₂* + CO, where the inhibitor's group is in square brackets", "doubts": ["Some of these results are doubtful; see the notes after them."], "sort": "an attack at a lone pair of the inhibitor's O", "lengths_at_its_top_Å": {"Mo–C, parting": 2.59, "Mo–O, forming": 2.35}, "reaction_energy_with_the_by_product_in_the_gas_eV": {"r²SCAN+rVV10": 0.8, "rev-vdW-DF2": 0.88, "optB88-vdW": 0.64, "HSE06-D3(BJ)": 0.78, "ωB97M-V": 0.5, "spread": "0.38 eV (48%)"}, "desorption_barrier_of_the_by_product_eV": {"r²SCAN+rVV10": 0.22, "rev-vdW-DF2": 0.2, "optB88-vdW": 0.31, "HSE06-D3(BJ)": 0.25, "ωB97M-V": 0.23, "spread": "0.11 eV (50%)"}, "vibrations": "calculated and estimated", "log10_prefactor_per_second_at_250_C": 13.1, "notes_on_the_results": {"doubts": ["Its saddle wasn't followed down to the reactants and the products."]}}, "other_reactions": [{"equation": "O–H* + Mo(cht)(CO)₃ → O–Mo(CO)₃(cht·H)*", "r²SCAN+rVV10": {"reaction_energy_eV": -0.4}, "notes_on_the_results": {"doubts": ["At 250 °C its product mostly falls back."]}}]}}}